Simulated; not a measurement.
{"formula": "Bi4As2Se3", "space_group": "P-3m1", "property": "Bader charges", "method": {"name": "r²SCAN+rVV10, with Bader's analysis of the density", "program": "our DFT code", "known_error": "In our tests on over 100 crystals, our DFT code's and VASP's mean charges of an element differed by 0.01 e in the median, and by about 0.3 e at most, in perchlorates, where our DFT code's match a calculation with all the electrons."}, "notes": ["Sites are numbered by element in the order of the structure's list, and are given only where an element's atoms differ by 0.05 e or more.", "A Bader charge is not an oxidation state: in a salt it's usually smaller, and in an alloy it also counts how the atoms share the space.", "Our own script averages the atoms' charges, and gives any maximum of the density on a bond between two like atoms of a non-metal or metalloid to those atoms.", "The values leave out spin–orbit coupling.", "The remaining notes are on the crystal's structure and ground state.", "Without spin–orbit coupling, the gap in r²SCAN+rVV10 of a compound of Pb, Bi or Po can be far wider than the real one, as it is in PbTe and Bi₂Te₃.", "With spin–orbit coupling a gap in r²SCAN+rVV10 is usually too narrow, so it needn't be nearer the real one than the gap without."], "values": {"mean_charges_e": {"Bi": 0.93, "As": -0.8, "Se": -0.7}, "charges_of_unlike_sites_e": {"Bi1": 0.98, "Bi2": 0.87, "Se1": -0.84, "Se2": -0.63}, "mean_basin_volumes_Å3": {"Bi": 25.2, "As": 27.8, "Se": 31.9}}, "structure": {"cell": {"a": 4.174, "c": 16.699}, "sites": [["Bi", "2c", 0, 0, 0.3271], ["Bi", "2d", "1/3", "2/3", 0.1155], ["As", "2d", "1/3", "2/3", 0.7899], ["Se", "1a", 0, 0, 0], ["Se", "2d", "1/3", "2/3", 0.4187]], "relaxed_in": "r²SCAN+rVV10", "starting_structure": "a calculated one from the Alexandria database"}, "ground_state": {"method": "r²SCAN+rVV10", "program": "our DFT code", "energy_above_hull_meV_per_atom": 30, "magnetic_order": "none"}, "run_times": {"this_property": ["Our DFT code, r²SCAN+rVV10 single point with Bader charges (9 atoms, 225 k-points): 25 s on 4 vCPUs (AMD EPYC)."]}}